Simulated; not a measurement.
{"formula": "Sc2Se3", "space_group": "Fddd", "property": "point defect", "of": {"defect": "Mg on Sc's site", "site": ["Sc", "16g", 0.125, 0.125, 0.3762]}, "method": {"name": "r²SCAN supercell at one k-point, searched from several starting structures in PBEsol, corrected for its size, and set against HSE06's band edges", "program": "VASP 6.6.1, with our DFT code for the band edges and the permittivity, and pydefect 0.10.1 for the correction", "known_error": "Twenty-four acceptors' levels were 0.26 eV from measured ones on average, and mostly too deep; formation energies were 0.5 eV off for Schottky and Frenkel pairs, nearly all in halides, and a like calculation of neutral oxygen vacancies was 0.8 eV off."}, "notes": ["Only the nearest neighbours are listed, so longer bonds may be left out."], "caution": "Some of these results are doubtful; see the notes after them.", "structure": {"origin_choice": 2, "cell": {"a": 7.724, "b": 10.88, "c": 23.077}, "sites": [["Sc", "16g", 0.125, 0.125, 0.042], ["Sc", "16g", 0.125, 0.125, 0.3762], ["Se", "16e", 0.3704, 0.125, 0.125], ["Se", "32h", 0.1198, 0.3722, 0.2066]], "relaxed_in": "r²SCAN", "starting_structure": "a calculated one from the Materials Project"}, "values": {"host_band_gap_eV": 1.46, "stable_charges": [0, -1], "transition_levels": [{"charges": "0/-1", "above_valence_band_eV": 0.01, "below_conduction_band_eV": 1.44, "kind": "shallow acceptor"}], "formation_energy_with_fermi_level_at_valence_band_top_eV": {"0": 0.9, "-1": 0.92}, "formation_energy_with_fermi_level_in_mid_gap_eV": 0.19, "growth_for_these_energies": {"favours_the_defect": "most", "chemical_potentials_from_elements_at_0_K_eV": {"Mg": -2.99, "Sc": -4.92}, "in_equilibrium_with": ["elemental Se", "solid MgSc₂Se₄ from the Materials Project"]}}, "ground_state": {"method": "r²SCAN", "program": "our DFT code", "energy_above_hull_meV_per_atom": 0, "magnetic_order": "none"}, "notes_on_the_results": {"notes": ["Charges from +1 to −1 were calculated, in a supercell of 60 atoms whose images lie 10.9 Å apart. There, at one mean-value k-point, away from Γ, VASP relaxed eight defect structures with PBEsol, and then, with r²SCAN, the best at each charge that the defect held. A relaxation stops, often at its first step in the second functional, once it is predicted to gain under 4 meV more in the first or 8 meV in the second, and that gain is counted. One that runs out of steps may have up to 50 meV left. The size correction (after Kumagai and Oba) uses a static permittivity of 21 to 22 by axis. Of two sites it is on the one that is lowest at a charge of −1, by 0.10 eV in PBEsol. Its other charges were started only there, and on another site its levels may differ.", "Aligned by the mean electrostatic potential, HSE06's valence-band top lies 0.20 eV below r²SCAN's, and its conduction-band bottom 0.27 eV above r²SCAN's, whose gap is 0.99 eV with the supercell's settings. Unless it is said below, a deep level stays put while those edges move, so its depth changes by that edge's shift.", "The level (0/−1) is shallow: no deeper state of its hole was found by a search that began in PBEsol, and a hydrogen-like model with a calculated band mass of 0.49 free-electron masses binds it by roughly 0.015 eV.", "At a charge of −1, it has 6 Se at 2.70 to 2.77 Å, where Sc had 6 Se at 2.69 to 2.72 Å.", "With the Fermi level at the valence-band top, the formation energy is 1.86 eV at a charge of +1. By these runs that charge is never stable, and in a larger cell the defect may not keep it.", "With the Fermi level less than 0.54 eV below the conduction-band bottom its energy is below zero, so it would form until it had pushed the Fermi level back.", "The remaining notes are on the crystal's structure and ground state.", "At its size, the gap in r²SCAN is typically 20 to 40% too narrow, by our tests, and can be under half the real one."]}, "run_times": {"this_property": ["Our DFT code, r²SCAN single point (20 atoms, 25 k-points): 17 s on 4 vCPUs (Intel Xeon Platinum 8488C).", "Our DFT code, HSE06 single point (20 atoms, 32 k-points): 48 min on 32 vCPUs (AMD EPYC).", "Our DFT code, r²SCAN single point with band energies (20 atoms, 63 k-points, bands at 4 k-points): 27 s on 4 vCPUs (AMD EPYC).", "Our DFT code, r²SCAN DFPT Γ-point phonons, permittivity and Born charges with their ground state (20 atoms, 48 k-points, further k-points of its own for the field's response): 8 s on one H100 GPU.", "pydefect, finite-size charge corrections, 7 runs: 2 to 3 s each on 4 vCPUs, summing to 19 s.", "Its runs, timed or not, include those on the perfect crystal, and any on an element, but not those behind its hull of competing phases."]}}